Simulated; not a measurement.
{"formula": "Zn2FeSbO6", "space_group": "R3", "property": "effective masses", "method": {"name": "r²SCAN+U without spin–orbit coupling or phonons, as the bare bands' conductivity masses, averaged over each edge's carriers at 300 K", "program": "The DFT code and BoltzTraP2 26.3.1"}, "notes": ["A carrier's mass is the harmonic mean over directions.", "The distance to the next band is the least at one k-point, among the states within 0.1 eV of the edge.", "The masses are averaged over magnetic domains.", "The moments are held in their order, which a real crystal may have lost at 300 K. Another order, even of nearly the same energy, can halve or double a heavy mass.", "These masses can depend strongly on the U, and with the same U two codes differed by a quarter in one of our tests. Real carriers in such a crystal may hop as small polarons, which are left out.", "The remaining notes are on the crystal's structure and ground state.", "In our tests on oxides, the gap in r²SCAN with a U missed measured ones by 0.5 eV on average, and was about as often too wide as too narrow.", "r²SCAN+U can choose the wrong magnetic order, or give one to a crystal that really has none."], "caution": "Some of these results are doubtful; see the notes after them.", "values": {"electron_mass_mₑ": 4.8, "electron_masses_by_direction_mₑ": {"in the ab plane": 4.5, "along c": 5.6}, "electron_density_of_states_mass_mₑ": 4.6, "effective_density_of_conduction_states_at_300_K_per_cm3": 2.5e+20, "distance_to_the_next_conduction_band_of_its_spin_eV": 0.09, "hole_mass_mₑ": 3.4, "hole_masses_by_direction_mₑ": {"in the ab plane": 2.8, "along c": 6.3}, "hole_density_of_states_mass_mₑ": 3.9, "effective_density_of_valence_states_at_300_K_per_cm3": 1.9e+20, "distance_to_the_next_valence_band_of_its_spin_eV": 0.02}, "structure": {"cell": {"a": 5.177, "c": 13.759}, "sites": [["Zn", "3a", 0, 0, 0], ["Zn", "3a", 0, 0, 0.4954], ["Fe", "3a", 0, 0, 0.2184], ["Sb", "3a", 0, 0, 0.7135], ["O", "9b", 0.0396, 0.3468, 0.7857], ["O", "9b", 0.0425, 0.6872, 0.2874]], "relaxed_in": "r²SCAN+U (U = 2.5 eV on Fe)", "starting_structure": "a calculated one from the Alexandria database"}, "ground_state": {"method": "r²SCAN+U", "program": "dft", "energy_above_hull_meV_per_atom": 21, "magnetic_order": "antiferromagnetic"}, "notes_on_the_results": {"notes": ["The magnetic cell is twice as large as the crystal's primitive cell. That folds the bands, so the next band can be the same one, brought from another wavevector."], "on_the_method": {"known_error": "We have no test on magnets or on bands as narrow as its electrons' and holes', whose masses depend strongly on the functional and the U, and whose real carriers often hop as small polarons."}}, "run_times": {"this_property": ["r²SCAN+U single point with band energies, 5 runs (20 atoms, 216 k-points, spin-polarised): from 52 s (bands at 132 k-points) to 91 s (bands at 320 k-points) on 16 vCPUs (AMD EPYC), summing to 6.7 min.", "BoltzTraP2, band interpolation and Boltzmann transport (20 atoms, 18 bands, 664 irreducible k-points): 16 s on 4 vCPUs (AMD EPYC).", "Together these used 1.8 vCPU-hours."]}}